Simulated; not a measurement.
{"material": "amorphous Al₆₇Hf₂₇La₆ oxide", "family": "amorphous high-κ oxides", "design": {"base": "Al", "second": "Hf", "second_percent": 27, "third": "La", "third_percent": 6, "fourth": null, "fourth_percent": 0, "nitrogen": 0}, "nominal_atomic_percent": {"Al": 25.43, "Hf": 10.25, "La": 2.28, "O": 62.05}, "method": "One cell of this glass, which learned potentials quenched from the melt and DFT then relaxed. One cell's values scatter about the glass's. Springs kept the hot anions from pairing. So fast a quench leaves more disorder than a real glass has, and the composition may really crystallise or unmix. VASP then calculated the cells in r²SCAN+rVV10 at one k-point, without spin. A cell counts as relaxed if no force is over 0.15 eV/Å. A learned potential proposes how the ions follow a strain or a field, and directions in which it slides are pinned. That can leave one cell's modulus a fifth too high. The moduli are Voigt's averages, an upper bound. Neighbours are counted within 1.32 times the cation's usual distance to its three nearest anions, and their means are over the cations. The mean bond length averages each kind of bond's median. The formation energy is from the elements' crystals and molecules, whose runs had their own cutoff and k-meshes, with no correction. The electrons' responses are plain r²SCAN's. The spectrum is of independent electrons on a finer mesh, with the empty bands raised by HSE06's shift. Tauc's line is fitted where α is 30,000 to 200,000 per cm, and no gap is given where it ends well below the cells' lowest transitions. The index is at 633 nm, from ε∞ in a finite field, with that spectrum's dispersion.", "check_against_measurements": {"summary": "Against measurements on dense films and bulk glasses of oxides and oxynitrides, this method's mean error, and its root-mean-square error in a change, were: density 1% low and 5% (45 cases); Young's modulus 18% low and 21% (29 cases); index 1% high and 3% (34 cases); dielectric constant κ 3% low and 37% (76 cases); Tauc gap 13% low and 23% (31 cases, and 1 with no value). Over amorphous materials of all sorts, they were 1% high and 2% for 50 bond lengths, and 1% high and 13% for 53 coordination numbers. No formation energy or thermal conductivity was compared.", "properties": {"density": {"bar": "met", "least_change_taken_as_resolved": "12%"}, "Young's modulus": {"bar": "missed, with an error in a change of 21% (23% among films), against a bar of 11% and 64% for predicting no change", "least_change_taken_as_resolved": "26%"}, "refractive index": {"bar": "missed, with an error in a change of 4.1% among films, against a bar of 3.5% and 19% for predicting no change", "least_change_taken_as_resolved": "7%"}, "dielectric constant κ": {"bar": "missed, with an error in a change of 37% (45% among films), against a bar of 15% and 90% for predicting no change", "least_change_taken_as_resolved": "57%"}, "Tauc gap": {"bar": "missed, with an error in a change of 23%, against a bar of 9% and 39% for predicting no change", "least_change_taken_as_resolved": "26%"}, "mean bond length": {"bar": "missed, with an error in a change of 2.7% among films, against a bar of 2% and 22% for predicting no change", "least_change_taken_as_resolved": "4%"}, "mean coordination number": {"bar": "missed, with an error in a change of 13% (15% among films), against a bar of 10% and 69% for predicting no change", "least_change_taken_as_resolved": "17%"}}}, "atoms_in_the_cell": {"Al": 26, "Hf": 11, "La": 2, "O": 64}, "density_g_per_cm3": 5.669, "youngs_modulus_gpa": 168.8, "mean_coordination": 5.231, "mean_bond_length_angstrom": 1.956, "formation_energy_ev_per_atom": -3.409, "bulk_modulus_gpa": 143.785, "shear_modulus_gpa": 64.707, "failures": [], "structure_from_the_learned_potential": {"cubic_cell_side_angstrom": 10.518, "positions_angstrom": {"Al": [[8.725, 6.482, 3.156], [7.169, 0.059, 5.974], [2.484, 5.929, 9.22], [1.081, 4.079, 5.089], [8.202, 6.553, 8.129], [9.71, 8.457, 6.257], [5.347, 4.267, 0.001], [2.183, 2.793, 8.627], [0.185, 9.094, 9.14], [5.377, 1.19, 3.421], [0.35, 6.731, 4.56], [5.815, 8.201, 9.783], [7.943, 2.11, 3.866], [6.845, 6.126, 1.316], [3.308, 5.752, 1.293], [0.749, 4.782, 2.275], [0.214, 1.381, 9.734], [5.687, 1.309, 0.426], [8.644, 4.504, 5.856], [10.397, 4.002, 8.2], [7.674, 0.531, 9.092], [6.721, 7.677, 5.434], [5.84, 4.392, 3.112], [10.323, 1.934, 2.57], [3.914, 2.99, 5.037], [9.025, 9.681, 3.912]], "Hf": [[2.087, 7.872, 7.122], [3.861, 6.503, 4.305], [8.579, 8.931, 0.435], [5.377, 5.425, 7.55], [5.306, 2.139, 7.676], [3.359, 10.401, 9.439], [10.345, 6.498, 10.485], [2.849, 2.275, 1.585], [8.646, 3.225, 0.478], [3.955, 9.979, 5.616], [6.281, 9.08, 2.77]], "La": [[0.523, 0.998, 5.932], [2.287, 9.561, 2.591]], "O": [[9.131, 7.821, 9.197], [6.309, 2.748, 3.365], [7.323, 1.735, 10.361], [9.583, 5.495, 8.82], [7.537, 5.122, 7.127], [2.452, 4.3, 1.956], [3.851, 2.107, 3.407], [8.818, 9.984, 5.764], [5.247, 0.781, 9.325], [9.603, 0.898, 3.835], [0.357, 9.339, 7.328], [5.644, 3.738, 8.838], [3.423, 6.391, 7.72], [1.349, 10.388, 9.603], [3.483, 0.368, 0.937], [6.449, 6.808, 8.854], [3.97, 5.369, 10.095], [0.039, 8.581, 0.501], [8.316, 9.667, 2.233], [1.798, 5.637, 4.648], [8.162, 7.614, 6.645], [5.515, 6.464, 5.897], [0.416, 7.087, 6.304], [10.137, 4.634, 0.9], [0.748, 2.011, 7.984], [5.495, 7.566, 3.778], [8.553, 6.917, 1.255], [7.0, 0.51, 4.236], [10.05, 1.674, 0.835], [8.689, 2.822, 2.454], [3.087, 8.045, 5.319], [5.144, 5.286, 1.671], [1.426, 1.16, 2.463], [0.426, 3.503, 3.502], [4.162, 8.635, 9.788], [1.767, 6.14, 0.385], [10.335, 4.09, 6.406], [0.056, 6.38, 2.777], [9.487, 2.865, 9.217], [4.448, 4.563, 4.168], [2.231, 2.899, 5.581], [1.276, 7.43, 8.935], [10.386, 8.551, 4.379], [5.998, 9.254, 5.97], [4.7, 3.761, 6.544], [3.411, 1.729, 8.085], [7.106, 4.674, 0.309], [7.855, 8.07, 3.97], [6.268, 7.87, 1.037], [7.116, 0.998, 7.467], [9.232, 5.796, 4.736], [5.983, 0.418, 1.868], [4.775, 2.779, 0.763], [8.19, 2.921, 5.356], [7.252, 5.494, 2.962], [3.174, 7.063, 2.509], [1.887, 2.357, 10.291], [3.166, 9.591, 7.452], [9.357, 10.495, 9.43], [4.573, 9.987, 3.609], [2.207, 10.477, 4.846], [7.034, 9.488, 9.686], [4.839, 1.358, 5.706], [1.63, 4.467, 8.554]]}}, "structure_relaxed_by_dft": {"cubic_cell_side_angstrom": 10.513, "positions_angstrom": {"Al": [[8.721, 6.486, 3.157], [7.164, 0.059, 5.968], [2.481, 5.943, 9.215], [1.073, 4.064, 5.085], [8.19, 6.55, 8.136], [9.698, 8.45, 6.267], [5.344, 4.261, 0.005], [2.189, 2.817, 8.63], [0.185, 9.095, 9.141], [5.366, 1.17, 3.394], [0.357, 6.73, 4.566], [5.809, 8.2, 9.792], [7.923, 2.111, 3.855], [6.848, 6.126, 1.309], [3.316, 5.75, 1.295], [0.759, 4.793, 2.267], [0.212, 1.393, 9.727], [5.685, 1.299, 0.415], [8.616, 4.513, 5.849], [10.386, 3.986, 8.183], [7.66, 0.528, 9.088], [6.717, 7.658, 5.431], [5.848, 4.379, 3.101], [10.315, 1.942, 2.574], [3.916, 2.977, 5.04], [9.035, 9.683, 3.92]], "Hf": [[2.089, 7.884, 7.119], [3.875, 6.478, 4.326], [8.588, 8.943, 0.441], [5.363, 5.423, 7.567], [5.319, 2.149, 7.67], [3.358, 10.415, 9.418], [10.34, 6.495, 10.472], [2.845, 2.263, 1.589], [8.641, 3.228, 0.479], [3.973, 9.961, 5.604], [6.292, 9.069, 2.78]], "La": [[0.563, 0.968, 5.945], [2.25, 9.524, 2.582]], "O": [[9.134, 7.819, 9.2], [6.295, 2.721, 3.294], [7.319, 1.734, 10.357], [9.572, 5.488, 8.81], [7.522, 5.128, 7.131], [2.459, 4.294, 1.951], [3.842, 2.085, 3.411], [8.812, 9.974, 5.762], [5.259, 0.767, 9.306], [9.589, 0.92, 3.857], [0.354, 9.337, 7.329], [5.656, 3.738, 8.84], [3.418, 6.398, 7.714], [1.345, 10.395, 9.587], [3.473, 0.362, 0.926], [6.446, 6.805, 8.868], [3.969, 5.364, 10.078], [0.053, 8.588, 0.503], [8.335, 9.668, 2.248], [1.802, 5.628, 4.661], [8.151, 7.61, 6.651], [5.505, 6.451, 5.9], [0.415, 7.091, 6.308], [10.139, 4.638, 0.896], [0.756, 2.038, 7.98], [5.503, 7.549, 3.781], [8.555, 6.924, 1.262], [6.986, 0.502, 4.226], [10.041, 1.674, 0.837], [8.683, 2.831, 2.453], [3.105, 8.029, 5.331], [5.143, 5.273, 1.664], [1.415, 1.159, 2.464], [0.428, 3.509, 3.488], [4.153, 8.633, 9.758], [1.775, 6.151, 0.396], [10.306, 4.063, 6.384], [0.063, 6.384, 2.782], [9.481, 2.856, 9.213], [4.459, 4.537, 4.163], [2.228, 2.887, 5.58], [1.277, 7.43, 8.936], [10.401, 8.556, 4.375], [5.998, 9.242, 5.965], [4.689, 3.768, 6.549], [3.421, 1.749, 8.108], [7.105, 4.672, 0.302], [7.861, 8.068, 3.976], [6.267, 7.865, 1.043], [7.115, 0.994, 7.459], [9.229, 5.797, 4.737], [5.971, 0.385, 1.843], [4.763, 2.764, 0.747], [8.074, 2.966, 5.336], [7.251, 5.49, 2.955], [3.192, 7.056, 2.519], [1.877, 2.366, 10.29], [3.151, 9.625, 7.436], [9.35, 10.497, 9.419], [4.574, 9.967, 3.603], [2.215, 10.442, 4.831], [7.033, 9.477, 9.687], [4.836, 1.355, 5.716], [1.62, 4.484, 8.547]]}}, "run_times": ["melt and quench on the learned potential PET-MAD-S 1.6 (with VASP's single points, to correct its pressure), 6 runs (100 to 103 atoms): 7,038 to 11,691 s each on 4 vCPUs (AMD EPYC).", "r²SCAN+rVV10 relaxation in VASP, 6 runs (100 to 103 atoms): 457 to 1,314 s each on 16 vCPUs (AMD EPYC, Intel Xeon).", "r²SCAN response to a field in VASP, 4 runs (100 to 103 atoms): 744 to 1,976 s each on 16 vCPUs (AMD EPYC, Intel Xeon).", "r²SCAN+rVV10 force constants in VASP, 4 runs (100 to 103 atoms): 544 to 917 s each on 16 vCPUs (AMD EPYC, Intel Xeon).", "r²SCAN+rVV10 elastic constants in VASP, 6 runs (100 to 103 atoms): 650 to 1,705 s each on 16 vCPUs (AMD EPYC, Intel Xeon).", "HSE06 levels in VASP, 4 runs (100 to 103 atoms): 253 to 308 s each on 16 vCPUs (AMD EPYC).", "r²SCAN optical spectrum in VASP, 4 runs (100 to 103 atoms): 536 to 695 s each on 16 vCPUs (AMD EPYC, Intel Xeon)."]}